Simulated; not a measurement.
{"formula": "CrRh5Al4", "space_group": "P4/mmm", "property": "relaxed structure and formation energy", "method": {"name": "r²SCAN", "program": "dft", "known_error": "On magnetic metals in our tests, it missed measured formation enthalpies by 0.08 eV per atom and volumes by 2% on average. Its competing phases and elements may have used any of our builds. Put on one zero, their energies agreed within 0.13 meV per atom in nine of ten, but about one magnetic run in fifty ended in another state."}, "notes": ["A learned potential took the relaxation's first steps, and DFT finished it. No distortion of lower symmetry was looked for, except any that an order of spins or orbitals brings, so the crystal may be unstable against one.", "The hull is built from a list of measured and predicted phases of these elements, in the same method. Most of those were relaxed by a learned potential and then loosely by DFT, which in a few left the potential's cell as it was.", "In our tests the cohesive energies of 22 transition metals missed by 0.4 eV per atom on average, and a compound carries its elements' errors in proportion.", "The states at the Fermi level are averaged over about 0.1 eV.", "A label such as Rh1 counts that element's sites, in the structure's order.", "The formation energy is relative to antiferromagnetic bcc Cr, fcc Rh and fcc Al.", "Our list of phases has no other structure of this formula, so none was compared.", "r²SCAN puts the magnetic metals Cr, Fe and Co too low in energy beside many of their compounds, so one that has been made can seem unstable, most of all where that element is among its competing phases. In our tests, the formation energies of CoSb, Co₂P, Zr₂Co, HfCo₂, FeGe, FeSi and Cr₃Si lay about 0.1 to 0.2 eV per atom above measured ones, but those of Pt's alloys with Cr or Fe (CrPt₃, FePt, FePt₃ and Fe₃Pt) lay about as far below.", "A non-collinear magnetic order, of which none was calculated, may be lower.", "r²SCAN can give a metal moments that are too large, or that the real one lacks, and can choose the wrong order."], "caution": "Some of these results are doubtful; see the notes after them.", "structure": {"cell": {"a": 2.956, "c": 15.291}, "sites": [["Cr", "1a", 0, 0, 0], ["Rh", "1d", 0.5, 0.5, 0.5], ["Rh", "2h", 0.5, 0.5, 0.1107], ["Rh", "2h", 0.5, 0.5, 0.3053], ["Al", "2g", 0, 0, 0.2036], ["Al", "2g", 0, 0, 0.4015]], "relaxed_in": "r²SCAN", "before_relaxation": {"source": "a calculated one from the Alexandria database", "space_group": "P4/mmm", "cell": {"a": 3.004, "c": 15.135}, "sites": [["Cr", "1a", 0, 0, 0], ["Rh", "1d", 0.5, 0.5, 0.5], ["Rh", "2h", 0.5, 0.5, 0.1043], ["Rh", "2h", 0.5, 0.5, 0.3023], ["Al", "2g", 0, 0, 0.2001], ["Al", "2g", 0, 0, 0.4002]]}}, "values": {"formation_energy_eV_per_atom": -0.958, "energy_above_hull_meV_per_atom": 10, "cohesive_energy_eV_per_atom": 5.46, "band_gap_eV": 0.0, "states_at_fermi_level_per_eV_per_atom": 0.49, "unenhanced_sommerfeld_coefficient_mJ_per_K2_per_mol_of_atoms": 1.15, "density_g_per_cm3": 8.38, "volume_Å3_per_atom": 13.36, "magnetic_order": "antiferromagnetic", "kind_of_order_is_decided_in_this_method": true, "net_moment_μB_per_formula_unit": 0.0, "dimensions_of_bonding": 3, "is_polar": false, "nearest_neighbours_Å": {"Rh–Al": 2.53, "Cr–Rh": 2.69}, "neighbours": {"Cr": "8 Rh at 2.69 Å and 4 Cr at 2.96 Å", "Rh1": "8 Al at 2.58 Å and 6 Rh (4 at 2.96 and 2 at 2.98 Å)", "Rh2": "4 Al at 2.53 Å, 4 Cr at 2.69 Å and 5 Rh (4 at 2.96 and 1 at 2.98 Å)", "Rh3": "8 Al (4 at 2.56 and 4 at 2.60 Å) and 6 Rh (4 at 2.96 and 2 at 2.98 Å)", "Al1": "8 Rh (4 at 2.53 and 4 at 2.60 Å) and 5 Al (4 at 2.96 and 1 at 3.03 Å)", "Al2": "8 Rh (4 at 2.56 and 4 at 2.58 Å) and 6 Al (4 at 2.96, 1 at 3.01 and 1 at 3.03 Å)"}, "shortest_distances_of_other_pairs_Å": {"Cr–Al": 3.11}, "lowest_mixture_of_other_formulas": [{"formula": "CrRh6Al5", "space_group": "Immm", "share_of_atoms": 0.96, "formation_energy_eV_per_atom": -1.003, "structure_is_by_analogy": true}, {"formula": "CrRh", "space_group": "P4/mmm", "share_of_atoms": 0.04, "formation_energy_eV_per_atom": -0.15, "structure_is_by_analogy": true}], "energy_above_that_mixture_meV_per_atom": 10}, "notes_on_the_results": {"notes": ["Against the structure on which the magnetic orders were first compared, the lowest one's relaxation strains the crystal by up to 2.1% and shifts atoms by up to 0.09 Å."]}, "run_times": {"relaxation_and_ground_state": ["The learned potential PET-OMat, first guess at the structure, which DFT may not use (10 atoms): 11 s on 4 vCPUs (AMD EPYC).", "r²SCAN single point, 7 runs (10 atoms): from 7 s (324 k-points, light settings) to 19 s (676 k-points, spin-polarised) on 4 vCPUs (AMD EPYC), summing to 85 s.", "r²SCAN single point, 12 runs (spin-polarised): from 11 s (20 atoms, 196 k-points, light settings) to 2.6 min (40 atoms, 400 k-points) on 16 vCPUs (AMD EPYC), summing to 8.0 min.", "r²SCAN relaxation, 6 runs (spin-polarised): from 13 s (10 atoms, 324 k-points, 7 steps) to 1.8 min (40 atoms, 80 k-points, 8 steps) on 16 vCPUs (AMD EPYC), summing to 4.8 min.", "r²SCAN single point with band energies (20 atoms, 800 k-points, bands at 106 k-points, spin-polarised): 48 s on 16 vCPUs (AMD EPYC).", "Together these used 3.7 vCPU-hours."]}}